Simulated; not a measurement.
{"title": "COF₂ breaking the Si–O back bond of (*O)₃SiF, on α-cristobalite SiO₂(101) with 4.9 single silanols per nm²", "sort": "cleavage of a back bond", "process": "chemical etching, by neutral molecules or atoms in a vacuum, with no ions, light or solvent", "equation": "(*O)₃SiF + COF₂(g) → (*O)₂SiF₂ + *OCOF", "notation": "A star marks an atom that is bound to the rest of the solid, a dot a dangling bond, and (g) one molecule or atom in the gas.", "surface": "α-cristobalite SiO₂(101) with 4.9 single silanols per nm². On the reacting Si atom, F took the place of OH.", "molecules": ["COF₂, carbonyl fluoride"], "series": [{"series": "A molecule breaks one of a surface atom's bonds (the proton's relay: none; the surface: α-cristobalite SiO₂(101) with 4.9 single silanols per nm²; the site: 1; the bond: to *O (a back bond); the atom's end groups: F; the atom's bonds to the solid: 3)", "what_changes": "the etchant", "here": "COF₂"}, {"series": "A molecule breaks one of a surface atom's bonds (the etchant: COF₂; the proton's relay: none; the atom's end groups: F; the atom's bonds to the solid: 3; the kind of bond: one to the solid)", "what_changes": "the surface and its site", "here": "α-cristobalite SiO₂(101) with 4.9 single silanols per nm²; site 1; (*O)₃SiF; bond to *O (a back bond)"}, {"series": "A molecule breaks one of a surface atom's bonds (the etchant: COF₂; the proton's relay: none; the surface: α-cristobalite SiO₂(101) with 4.9 single silanols per nm²; the site: 1; the atom's end groups at first: F; the kind of bond: one to the solid; the earlier steps' gas: HF)", "what_changes": "the number of earlier steps on that atom", "here": "0, (*O)₃SiF, bond to *O (a back bond)"}], "method": {"slab": "The slab was cut from the bulk crystal, with two sheets of tetrahedra. Its lowest layers are held at the bulk's places, and their cut bonds are capped with H. Its top was annealed with the learned potential PET-MAD-S 1.6, and r²SCAN+rVV10 then chose among several forms. For this record DFT relaxed all but the 40 held atoms of the slab's 111 (Si₃₂H₁₅O₆₃F), in a periodic cell of 12.86 by 12.86 Å at 99° (1.63 nm²) that is 25 Å high. The cell's sides and the held atoms' places were set beforehand, with our DFT code, another plane-wave PAW code.", "dft": "Plane-wave PAW DFT in VASP 6.6.1, with a cutoff of 500 eV, the Γ point alone, Gaussian smearing of 0.01 eV and a dipole correction. Each gas is one molecule in a box, at the same cutoff. The PAW datasets are VASP's C_GW_new, F_GW_new, H_GW, O_GW_new and Si, whose projectors are applied in real space on slabs. Structures were converged on r²SCAN+rVV10's own forces, to 0.03 eV/Å unless a doubt says otherwise, by our optimiser, in which a learned potential only chooses the next point. Each energy is then a single point from a fresh start, with its total moment held at a whole number. Where a closed shell on a slab had orbitals that polarise easily, or a narrow gap, a start with opposed moments was tried too, and a triplet if that won, if the gap was narrow or, in r²SCAN+rVV10, if one atom had filled and empty levels close together. A molecule with a small gap was tried at other total moments. Other methods began from r²SCAN+rVV10's moments, and on a slab kept an open shell's total. The lowest state is given, and that search can miss a lower one. The values in HSE06-D3(BJ), rev-vdW-DF2 and RPBE are such single points on r²SCAN+rVV10's structures, and not those methods' own minima or saddles. RPBE has no dispersion term, so can put a state that dispersion binds, as it does a large adsorbed molecule, far too high. Short launches in RPBE start each run, seed its spins, and print the charges of r²SCAN+rVV10's orbitals, which they then hold still. Their energies and forces, of which VASP can warn, aren't used. HSE06's exact exchange is on VASP's coarser grid (PRECFOCK = Fast), which by an estimate puts about 1% of such cases off by 0.02 to 0.05 eV, or over 10% of a small value.", "search": "Paths were searched with the potential PET-MAD (PET-MAD-S 1.6, learned from r²SCAN without spin), with D3(BJ) added. From 3 choices of reacting atoms it relaxed 179 poses with the bonds half made, tried to climb from 26 of them to saddles, and drove the bonds from 16 other starts, and found 22 paths, repeats included. 3 of the lowest paths were then tried in DFT. The record gives one that runs downhill from the gas if there is one, and otherwise the lowest, preferring those without side reactions. Each saddle has a negative curvature in DFT, and was followed down on both sides. A lower path, or another reaction altogether, may exist. Any barrier between the gas and the path's start wasn't searched for in DFT. Beside those counts, a second search from 37 new starts, with another learned potential, offered DFT no further path. The lowest product was also sought by a second search, from new starts.", "clusters": "A value “on a cluster” is the slab's in HSE06-D3(BJ), plus the named method's less HSE06-D3(BJ)'s on CH5F3O4Si2, which is cut from each structure around the reacting atoms, with H on its 5 cut bonds. A gas is its own cluster. Those runs are PySCF's, all-electron and scalar-relativistic (X2C), with density fitting and no counterpoise correction. The functionals are in x2c-TZVPPall with added diffuse functions, and the VV10 and rVV10 terms are evaluated on densities that were converged without them. CCSD(T) is on restricted Hartree–Fock orbitals in x2c-TZVPPall, with a frozen core, and without the empty natural orbitals that MP2 and HSE06 hardly fill. MP2 adds those orbitals and the step to x2c-QZVPPall with diffuse functions, without extrapolating. Whatever the cluster leaves out, such as most of a molecule's binding by dispersion, stays the hybrid's. As a test of the cut, the change from r²SCAN+rVV10 to HSE06-D3(BJ) in the barrier differs by 0.03 eV between cluster and slab, or 1% of that value. In six steps of deposition, ωB97M-V's values on a cluster lay a mean 0.07 eV (6%) from its values on the whole slab in our DFT code, mostly binding more, and 0.19 eV (25%) for one adsorption.", "zero_point_terms": "They are harmonic, from the vibrations of 10 atoms at and around the reacting bonds, with all the others held. DFT's are from central differences of 0.03 Å, which soften the turning of an X–H, so that a free H₂'s or HF's reads up to about 200i cm⁻¹. "}, "known_errors": ["Where 17 saddles from the same search were set against experiments, mostly for small molecules on silicon and metals, r²SCAN+rVV10's energy from the gas was off by 0.38 eV on average (70% of their mean size), and too low in 16. Against seven measured activation energies of eliminations from silanes, halodisilanes and germanes in the gas, r²SCAN+rVV10 with zero-point terms was off by 0.18 eV on average (8%), and missed our mark on the changes between like reactions (0.28 eV off, or about 100% of their mean size). On those molecules ωB97M-V (7%) and CCSD(T) (5%) met our marks. The highest step of one atom's removal didn't predict the measured activation energies of eight whole etches of Si and SiO₂, and missed our mark. Three of those, all by halogens or their atoms, had a stage for which no path to a stable product was found, and the other five were off by 0.8 eV on average (about 80%). These checks, and any counts of repeated searches, are from calculations in our DFT code, another code. The quickest 26 of 28 steps that were searched afresh in both codes had the same sort of outcome, though in one a search found only a part of the path. Their r²SCAN+rVV10 barriers and other energies differed by a mean 0.018 eV (under 2%), and by at most 0.05 eV but for two reaction energies (0.13 and 0.28 eV), whose searches probably found different products. The other 2 weren't compared.", "In a random 44 steps with a whole barrier, a harder search from another seed moved that by a mean 0.04 eV (3%), and lowered no highest saddle by over 0.05 eV, but in two it found only a barrier 0.3 or 0.5 eV (5 or 48%) higher. Of eight with a partial or stray path, it lowered one by 1.05 eV (75% of those barriers' mean). Of 11 with no barrier, it gave a saddle in one. ", "Energies are electronic ones, extrapolated to no smearing, with no zero-point, thermal or entropy terms and no spin–orbit coupling. They hold for this slab and coverage, and the slab's size wasn't varied for this case."], "reacting_bonds": {"mechanism_searched": "The reacting Si atom gains F, and the O atom from which it parts gains COF.", "site_and_mechanism": "directly", "bonds_to_form": ["Si81–F114", "O85–C112"], "bonds_to_break": ["F114–C112", "Si81–O85"]}, "outcome": "One saddle was found on the path.", "values": [{"quantity": "barrier", "definition": "The energy of the saddle less that of the adsorbed complex. The path itself starts 0.12 eV above the latter, and no barrier between those two was calculated.", "eV": {"r²SCAN+rVV10": 1.91, "CCSD(T) on a cluster": 2.19, "HSE06-D3(BJ)": 2.12, "rev-vdW-DF2": 1.83, "RPBE": 2.2, "ωB97M-V on a cluster": 2.05}, "agreement": "The slab's 3 methods with dispersion span 0.29 eV, or 15% of r²SCAN+rVV10's value.", "zero_point_term_to_add_eV": {"r²SCAN+rVV10": -0.03}}, {"quantity": "saddle's energy from the gas", "definition": "The energy of the saddle less that of the reactants apart. It's negative where the saddle lies below the gas's level.", "eV": {"r²SCAN+rVV10": 1.42, "CCSD(T) on a cluster": 1.77, "HSE06-D3(BJ)": 1.7, "rev-vdW-DF2": 1.42, "RPBE": 2.17, "ωB97M-V on a cluster": 1.63}, "agreement": "The slab's 3 methods with dispersion agree on the sign, and span 0.28 eV, or 20% of r²SCAN+rVV10's value. RPBE, without dispersion, has the same sign as r²SCAN+rVV10.", "zero_point_term_to_add_eV": {"r²SCAN+rVV10": 0.0}}, {"quantity": "reverse barrier", "definition": "The energy of the saddle less that of the path's end.", "eV": {"r²SCAN+rVV10": 1.43, "CCSD(T) on a cluster": 1.71, "HSE06-D3(BJ)": 1.58, "rev-vdW-DF2": 1.23, "RPBE": 1.24, "ωB97M-V on a cluster": 1.55}, "agreement": "The slab's 3 methods with dispersion span 0.35 eV, or 24% of r²SCAN+rVV10's value.", "zero_point_term_to_add_eV": {"r²SCAN+rVV10": -0.05}}, {"quantity": "adsorption energy", "definition": "The energy of the adsorbed complex less that of the reactants apart. It's negative where the gas binds, before it reacts. Only places near the reacting sites were searched.", "eV": {"r²SCAN+rVV10": -0.49, "CCSD(T) on a cluster": -0.43, "HSE06-D3(BJ)": -0.43, "rev-vdW-DF2": -0.41, "RPBE": -0.03, "ωB97M-V on a cluster": -0.42}, "agreement": "The slab's 3 methods with dispersion agree on the sign, and span 0.08 eV, or 16% of r²SCAN+rVV10's value.", "zero_point_term_to_add_eV": {"r²SCAN+rVV10": 0.03}}, {"quantity": "reaction energy", "definition": "The energy of the path's end less that of the reactants apart. It's negative where the step releases energy. The product is the minimum in which this path ends, and may not be the lowest.", "eV": {"r²SCAN+rVV10": -0.01, "CCSD(T) on a cluster": 0.06, "HSE06-D3(BJ)": 0.12, "rev-vdW-DF2": 0.19, "RPBE": 0.93, "ωB97M-V on a cluster": 0.08}, "agreement": "The slab's 3 methods with dispersion lie on both sides of zero, and span 0.20 eV.", "zero_point_term_to_add_eV": {"r²SCAN+rVV10": 0.05}}, {"quantity": "reaction energy to the lowest product found", "definition": "The same equation's energy, to the lowest product of a separate search over sites and conformers, which a learned potential proposed and DFT relaxed. No path to that product was calculated. This case's series take this value. Its route or site: directly. In it Si81 is bonded to F114, F111, O57 and O78; O85 is bonded to C112 and Si61; C112 is bonded to O113, O85 and F115; F114 is bonded to Si81.", "eV": {"r²SCAN+rVV10": -0.22, "HSE06-D3(BJ)": -0.05, "rev-vdW-DF2": -0.01, "RPBE": 0.77}, "agreement": "The slab's 3 methods with dispersion agree on the sign, and span 0.21 eV, or 95% of r²SCAN+rVV10's value. RPBE, without dispersion, has the opposite sign to r²SCAN+rVV10."}], "rate_constants": {"about": "log₁₀ of rates in s⁻¹ over one saddle at one site, by harmonic transition-state theory. Each takes its method's energies, and r²SCAN+rVV10's quantum vibrations of the atoms that the zero-point terms cover, with those under 50 cm⁻¹ raised to that. The spread is that of the methods with dispersion. It isn't the whole error, since tunnelling, other paths, anharmonic motion and the other atoms' entropy are left out. None is given where a barrier is too low for the theory, or from a molecule that the method binds by under 3kT. They haven't been checked against measurements, and aren't rates of growth or etching.", "tables": [{"of": "From the gas over the saddle. It's for a free site and an ideal gas at 1 Torr, and holds while adsorbed molecules mostly desorb again. None is given where they would mostly fill the site.", "rates": [{"celsius": 25, "log10_per_second": {"r²SCAN+rVV10": -23.8, "CCSD(T) on a cluster": -29.7, "HSE06-D3(BJ)": -28.5, "rev-vdW-DF2": -23.8, "RPBE": -36.5, "ωB97M-V on a cluster": -27.4}, "spread_in_decades": 5.9}, {"celsius": 250, "log10_per_second": {"r²SCAN+rVV10": -13.3, "CCSD(T) on a cluster": -16.6, "HSE06-D3(BJ)": -16.0, "rev-vdW-DF2": -13.3, "RPBE": -20.5, "ωB97M-V on a cluster": -15.3}, "spread_in_decades": 3.3}, {"celsius": 600, "log10_per_second": {"r²SCAN+rVV10": -7.5, "CCSD(T) on a cluster": -9.5, "HSE06-D3(BJ)": -9.1, "rev-vdW-DF2": -7.5, "RPBE": -11.8, "ωB97M-V on a cluster": -8.7}, "spread_in_decades": 2.0}]}, {"of": "From the adsorbed complex over the saddle. The molecule can desorb instead, so this doesn't rank gases by how readily they react.", "rates": [{"celsius": 25, "log10_per_second": {"r²SCAN+rVV10": -20.2, "CCSD(T) on a cluster": -25.0, "HSE06-D3(BJ)": -23.9, "rev-vdW-DF2": -19.0, "RPBE": null, "ωB97M-V on a cluster": -22.6}, "spread_in_decades": 6.0}, {"celsius": 250, "log10_per_second": {"r²SCAN+rVV10": -6.7, "CCSD(T) on a cluster": -9.4, "HSE06-D3(BJ)": -8.8, "rev-vdW-DF2": -6.0, "RPBE": null, "ωB97M-V on a cluster": -8.0}, "spread_in_decades": 3.4}, {"celsius": 600, "log10_per_second": {"r²SCAN+rVV10": 0.6, "CCSD(T) on a cluster": -1.1, "HSE06-D3(BJ)": -0.7, "rev-vdW-DF2": 1.0, "RPBE": null, "ωB97M-V on a cluster": -0.3}, "spread_in_decades": 2.1}]}, {"of": "Backwards from the path's end over the saddle.", "rates": [{"celsius": 25, "log10_per_second": {"r²SCAN+rVV10": -11.1, "CCSD(T) on a cluster": -15.8, "HSE06-D3(BJ)": -13.6, "rev-vdW-DF2": -7.7, "RPBE": -8.0, "ωB97M-V on a cluster": -13.2}, "spread_in_decades": 8.1}, {"celsius": 250, "log10_per_second": {"r²SCAN+rVV10": -1.0, "CCSD(T) on a cluster": -3.7, "HSE06-D3(BJ)": -2.4, "rev-vdW-DF2": 0.9, "RPBE": 0.8, "ωB97M-V on a cluster": -2.2}, "spread_in_decades": 4.6}, {"celsius": 600, "log10_per_second": {"r²SCAN+rVV10": 4.4, "CCSD(T) on a cluster": 2.8, "HSE06-D3(BJ)": 3.5, "rev-vdW-DF2": 5.5, "RPBE": 5.5, "ωB97M-V on a cluster": 3.7}, "spread_in_decades": 2.7}]}]}, "states": {"about": "All of these are r²SCAN+rVV10's, unless a key names another method. An atom's number is its place in the cell, and a bonded neighbour is any atom within about 1.3 times the sum of the covalent radii, which at a saddle can be a mere contact. Energies count from the surface before the step, with any arriving gas far away. An imaginary wavenumber is from DFT's curvature along a direction that the optimiser's model gave, so its size is roughly a lower limit. Stiff vibrations are the harmonic ones above 1300 cm⁻¹, of the atoms around the reacting bonds alone. A slab's gap and edges are those of the whole thin slab at its k-points, surface states and underside included, so they aren't the material's own. Where a molecule has no bound empty level, its LUMO is a state of its box. The dipole is the whole cell's, and is positive where its positive end is on top. Bader's charges are from VASP's smooth valence density, in basins that critic2 found, and in tests lay up to 0.23 e from those of our DFT code (about 6% of Si's, and 10% of H's). ", "in_order": [{"state": "the surface before the step", "is": "a minimum", "lengths_Å": {"Si81–O85": 1.61}, "bonded_neighbours_Å": {"Si81": "F111 1.58, O85 1.61, O57 1.61, O78 1.61", "O85": "Si81 1.61, Si61 1.62"}, "bader_charges_e": {"Si81": 3.26, "O85": -1.62}, "gap_eV": {"r²SCAN+rVV10": 6.68, "HSE06-D3(BJ)": 7.75}, "band_edges_from_the_vacuum_eV": {"r²SCAN+rVV10": {"highest_filled": -8.21, "lowest_empty": -1.53}, "HSE06-D3(BJ)": {"highest_filled": -9.15, "lowest_empty": -1.4}}, "dipole_e_Å": -0.08, "angles_deg": {"Si81–O85–Si61": 141}}, {"state": "the arriving gas", "is": "a molecule of COF₂", "lengths_Å": {"F114–C112": 1.32}, "stiff_vibrations_per_cm": [1967], "bonded_neighbours_Å": {"C112": "O113 1.17, F114 1.32, F115 1.32", "F114": "C112 1.32"}, "bader_charges_e": {"C112": 2.46, "F114": -0.65}, "homo_lumo_gap_eV": {"r²SCAN+rVV10": 7.49, "HSE06-D3(BJ)": 9.05}}, {"state": "the adsorbed complex", "is": "a minimum off the path, the lowest that was found with the gas whole, which may lie at another site", "energy_eV": -0.49, "lengths_Å": {"F114–C112": 1.31, "O113–H102": 1.87, "C112–O97": 2.74}, "stiff_vibrations_per_cm": [1929], "bonded_neighbours_Å": {"O97": "H101 0.97, Si73 1.63", "H102": "O98 0.97", "C112": "O113 1.18, F114 1.31, F115 1.31", "O113": "C112 1.18", "F114": "C112 1.31"}, "bader_charges_e": {"O97": -1.47, "H102": 0.68, "C112": 2.49, "O113": -1.19, "F114": -0.65, "sum over the atoms from the gas": 0.0}, "gap_eV": {"r²SCAN+rVV10": 6.64, "HSE06-D3(BJ)": 7.81}, "dipole_e_Å": -0.07}, {"state": "the path's start", "is": "a minimum", "energy_eV": -0.37, "lengths_Å": {"Si81–F114": 3.3, "O85–C112": 2.93, "F114–C112": 1.31, "Si81–O85": 1.62}}, {"state": "the saddle", "is": "a saddle", "energy_eV": 1.42, "lengths_Å": {"Si81–F114": 1.89, "O85–C112": 1.57, "F114–C112": 1.65, "Si81–O85": 1.79}, "angles_deg": {"C112–F114–Si81": 97, "O85–Si81–F114": 72, "F114–C112–O85": 85, "Si81–O85–C112": 103}, "imaginary_wavenumber_per_cm": 262, "stiff_vibrations_per_cm": [1878], "bonded_neighbours_Å": {"Si81": "F111 1.59, F114 1.89, O78 1.61, O57 1.64, O85 1.79", "O85": "C112 1.57, Si61 1.72, Si81 1.79", "C112": "O113 1.18, O85 1.57, F115 1.32, F114 1.65", "F114": "C112 1.65, Si81 1.89"}, "bader_charges_e": {"Si81": 3.27, "O85": -1.38, "C112": 2.26, "F114": -0.67, "sum over the atoms from the gas": -0.31}, "gap_eV": {"r²SCAN+rVV10": 6.52, "HSE06-D3(BJ)": 7.65}, "dipole_e_Å": -0.18}, {"state": "the path's end", "is": "a minimum", "energy_eV": -0.01, "lengths_Å": {"Si81–F114": 1.57, "O85–C112": 1.33, "F114–C112": 2.51, "Si81–O85": 3.01}, "stiff_vibrations_per_cm": [1849], "bonded_neighbours_Å": {"Si81": "F114 1.57, F111 1.58, O57 1.60, O78 1.61", "O85": "C112 1.33, Si61 1.65", "C112": "O113 1.19, O85 1.33, F115 1.32", "F114": "Si81 1.57"}, "bader_charges_e": {"Si81": 3.26, "O85": -1.39, "C112": 2.4, "F114": -0.83, "sum over the atoms from the gas": -0.28}, "gap_eV": {"r²SCAN+rVV10": 6.67, "HSE06-D3(BJ)": 7.77}, "dipole_e_Å": -0.21}]}, "structures": {"about": "Positions in Å of the reacting groups and the atoms that hold them, with the vacuum along +z. The minima and saddles are r²SCAN+rVV10's. The slab is periodic in its plane, so two bonded atoms may be printed a cell apart.", "the path's start": "O57 5.30 11.13 11.67; Si61 7.39 14.09 11.88; O78 3.73 13.10 12.40; Si81 5.09 12.30 12.75; O85 6.34 13.32 12.85; F111 4.92 11.67 14.19; C112 6.16 14.53 15.51; O113 6.92 15.43 15.44; F114 4.90 14.57 15.14; F115 6.42 13.36 16.00", "the saddle": "O57 5.48 11.42 11.57; Si61 7.46 14.11 11.80; O78 3.69 13.07 12.43; Si81 4.99 12.26 12.90; O85 6.40 13.37 12.92; F111 4.78 11.00 13.85; C112 6.44 13.86 14.42; O113 6.48 15.02 14.67; F114 4.94 13.20 14.54; F115 7.15 12.93 15.02", "the path's end": "O57 5.32 11.05 11.80; Si61 7.68 14.20 11.66; O78 3.63 12.88 12.50; Si81 4.53 11.67 13.04; O85 6.84 13.60 12.95; F111 3.66 10.54 13.71; C112 7.20 13.83 14.21; O113 6.96 14.79 14.86; F114 5.35 12.13 14.29; F115 7.89 12.81 14.69"}, "run_times": ["search for the lowest product with the learned potential PET-MAD and D3(BJ) (115 atoms): 623 s on 16 vCPUs (AMD EPYC).", "search for the step's paths with the learned potential PET-MAD and D3(BJ) (115 atoms): 3,111 s on 16 vCPUs (AMD EPYC).", "starts for a second search with the learned potential PET-MAD and D3(BJ) (115 atoms): 513 s on 8 vCPUs (AMD EPYC).", "searches for saddles and their ends with a learned potential, and not DFT (115 atoms): 86 s on one shared H100.", "first guesses at the step's saddles with the learned potential PET-MAD and D3(BJ) (115 atoms): 679 s on 16 vCPUs (AMD EPYC).", "relaxations with a learned potential, and not DFT (115 atoms): 38 s on one shared H100.", "checks of the proposed structures with the learned potential PET-MAD and D3(BJ) (115 atoms): 57 s on 8 vCPUs (AMD EPYC).", "single points of a molecule or a capped cluster in HSE06-D3(BJ), ωB97M-V, r²SCAN+rVV10, in a triple-zeta basis, in PySCF, 5 runs (4 to 15 atoms): 21 to 144 s each on 8 vCPUs (AMD EPYC, Intel Xeon).", "CCSD(T) of a molecule or a capped cluster in a triple-zeta basis, with MP2 in a quadruple-zeta one, in PySCF, 2 runs (4 to 11 atoms): 21 to 143 s each on 8 vCPUs (AMD EPYC).", "CCSD(T) of a molecule or a capped cluster in a triple-zeta basis, with MP2 in a quadruple-zeta one, in PySCF, 3 runs (15 atoms): 666 to 916 s each on 16 vCPUs (AMD EPYC, Intel Xeon)."]}